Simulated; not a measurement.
{"formula": "Ni8Ir2Ga", "space_group": "C2/m", "property": "magnetocrystalline anisotropy and orbital moments", "method": {"name": "r²SCAN with spin–orbit coupling, in the projected form, by second variation, summed by tetrahedra, without the spins' canting", "program": "dft", "known_error": "On 20 ferromagnetic metals in our tests, given their measured structures and orders, it had the measured easy direction for 16 and the anisotropy constant within a factor of two for 10, but another order can reverse its sign. r²SCAN has no unique form for spins that can tilt. On 60 random magnets with small cells, in the DFT code but with smearing, older PAW data and coarser k-meshes, the spin–orbit part in its multicollinear form, which we trust less, differed from the projected form's by a median of 21%, and had the other sign for 6."}, "notes": ["The anisotropy field is 2K/M, the magnetic hardness is √(K/μ₀M²), and the bound on the energy product is for a coercivity as large as that field.", "With so heavy an element, second variation can be a third off a self-consistent result.", "The anisotropy is for 0 K, and includes the dipolar energy. We haven't tested the orbital moments against measurements.", "An element's sites are numbered as they come in the structure.", "The remaining notes are on the crystal's structure and ground state.", "r²SCAN can give a metal moments that are too large, or that the real one lacks, and can choose the wrong order."], "structure": {"cell": {"a": 12.898, "b": 3.587, "c": 5.681, "beta": 105.6}, "sites": [["Ni", "4i", 0.0877, 0, 0.4525], ["Ni", "4i", 0.181, 0, 0.915], ["Ni", "4i", 0.3665, 0, 0.8205], ["Ni", "4i", 0.4544, 0, 0.275], ["Ir", "4i", 0.2755, 0, 0.3591], ["Ga", "2a", 0, 0, 0]], "relaxed_in": "r²SCAN", "starting_structure": "a calculated one from the Alexandria database"}, "values": {"anisotropy_constant_MJ_per_m3": 1.91, "anisotropy_energy_meV_per_magnetic_atom": 0.15, "easy_axis": "[0.30 0 1]", "hard_axis": "b", "direction_is_clear_of_the_k_point_error": true, "anisotropy_field_T": 9.4, "magnetic_hardness_parameter": 3.03, "bound_on_the_energy_product_kJ_per_m3": 52, "spin_magnetisation_T": 0.51, "orbital_moments_μB": {"spins along [0.30 0 1]": {"Ni1": 0.041, "Ni2": 0.033, "Ni3": 0.045, "Ni4": 0.017, "Ir": 0.076}, "spins along [−0.85 0 1]": {"Ni1": 0.03, "Ni2": 0.026, "Ni3": 0.008, "Ni4": 0.049, "Ir": 0.105}}}, "ground_state": {"method": "r²SCAN", "program": "dft", "energy_above_hull_meV_per_atom": 26, "magnetic_order": "ferromagnetic"}, "notes_on_the_results": {"notes": ["Spin–orbit coupling is added to the collinear state by second variation. In r²SCAN the spin moments within atomic spheres are Ni1 0.73, Ni2 0.63, Ni3 0.54, Ni4 0.59, Ir 0.50, Ga −0.03 μB. The magnetic atoms are taken to be those of Ni1, Ni2, Ni3, Ni4 and Ir.", "The easiest direction is [0.30 0 1]. Spins along [−0.85 0 1] cost 0.151 meV per magnetic atom more, and along b, the hardest, 0.219. The barrier between the first two is K = 1.91 MJ/m³, to within about 0.16 from the k-points and how they are summed.", "In meV per magnetic atom, the energy along [−0.85 0 1] less that along [0.30 0 1] is made of +0.126 from spin–orbit coupling in second variation with smearing, +0.025 from removing the smearing and +0.000 from the dipolar fields between the atoms (without a sample's shape). Half the change in each element's spin–orbit energy is Ni +0.009, Ir +0.030, Ga −0.006. That splits what two elements cause together equally between them, and would add up to the first part if second order were exact. Here the shares add up to +0.033, which is far from it, so they are at best a rough guide to which element causes the anisotropy.", "Orbital moments are means over a site's atoms, projected on orthogonalised (Löwdin) atomic orbitals, in second variation, and positive where parallel to the atom's spin.", "The dipolar part is summed over the spin density of the run without spin–orbit coupling. It leaves out each atom's field on itself, taking an atom to be all the points that lie nearest to it.", "In its projected form, r²SCAN sees the spin density only along the direction that is being tested, so a tilt of the spins away from that direction has no exchange field. Symmetry lets the spins cant when they lie along some of these directions. The projected form leaves out the energy of that canting, which can exceed the whole anisotropy, and reverse its sign.", "The finest k-mesh has 9,072 points. The directions' energies are summed on it by tetrahedra, which have no smearing but converge more slowly with the k-mesh. The density, the spin and orbital moments and the elements' shares have a Gaussian smearing of 0.1 eV. The PAW data and the cutoff, of 627 eV, are the defaults of the DFT code."]}, "run_times": {"this_property": ["r²SCAN single point (11 atoms, 336 k-points, spin-polarised): 19 s on 8 vCPUs (Intel Xeon).", "NumPy and SciPy, dipolar sum over the spin density: 3 s on 8 vCPUs (Intel Xeon).", "r²SCAN single point with force-theorem magnetic anisotropy, continued from the converged state, 2 runs (11 atoms, 336 k-points, spin-polarised): 4.0 min (2,688-point k-mesh for the non-self-consistent bands) and 11 min (9,072-point k-mesh for the non-self-consistent bands) on 8 vCPUs (Intel Xeon).", "Together these used 2.0 vCPU-hours."]}}